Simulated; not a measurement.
{"formula": "Sb3AsTe3", "space_group": "R-3m", "property": "Mössbauer parameters", "of": {"nucleus": "121Sb"}, "method": {"name": "r²SCAN+rVV10", "program": "dft", "known_error": "In our tests its isomer shifts missed 16 measured ones by 0.5 mm/s on average, and its quadrupole couplings missed 83 measured ones of various elements, three of them Sb's, by 10% in the median."}, "notes": ["The parameters are for atoms at rest. Velocities are for the γ ray of 37.13 keV. The coupling is eQVzz, for the ground level's tabulated quadrupole moment Q of −543 mb (Stone, IAEA, INDC(NDS)-0833, 2021). A site's number counts its element's sites in the structure's order.", "The isomer shift is against InSb, from the density at the nucleus by a straight line that is fitted to the measured shifts of 16 sites. In our tests that line put InSb itself at +0.47 mm/s, and not at zero. How well it ranks similar crystals hasn't been tested.", "Spin–orbit coupling is left out, which can move the gradients at and beside Sb and Te. In our tests it moved some heavy elements' by next to nothing, and Bi's in Bi₂Se₃ by over half."], "caution": "The crystal's structure or ground state is in some doubt; see the notes after the results.", "structure": {"cell": {"a": 4.214, "c": 83.481}, "sites": [["Sb", "6c", 0, 0, 0.0281], ["Sb", "6c", 0, 0, 0.2536], ["Sb", "6c", 0, 0, 0.4612], ["As", "6c", 0, 0, 0.3211], ["Te", "6c", 0, 0, 0.1038], ["Te", "6c", 0, 0, 0.1848], ["Te", "6c", 0, 0, 0.3923]], "relaxed_in": "r²SCAN+rVV10", "starting_structure": "a calculated one, made by putting other elements into a structure from the Materials Project or the Crystallography Open Database and relaxing it with the learned potential PET-OMat"}, "values": {"sites": {"Sb1": {"isomer_shift_mm_per_s": -3.28, "quadrupole_coupling_mm_per_s": 4.4, "Vzz_1e21_V_per_m2": -10.0, "asymmetry": 0, "Vzz_axis": "along c"}, "Sb2": {"isomer_shift_mm_per_s": -5.94, "quadrupole_coupling_mm_per_s": -1.28, "Vzz_1e21_V_per_m2": 2.91, "asymmetry": 0, "Vzz_axis": "along c"}, "Sb3": {"isomer_shift_mm_per_s": -6.01, "quadrupole_coupling_mm_per_s": -0.83, "Vzz_1e21_V_per_m2": 1.89, "asymmetry": 0, "Vzz_axis": "along c"}}, "mean_isomer_shift_mm_per_s": -5.08}, "ground_state": {"method": "r²SCAN+rVV10", "program": "dft", "energy_above_hull_meV_per_atom": 22, "magnetic_order": "none"}, "notes_on_the_results": {"notes": ["By Löwdin's projections, Sb1's valence shell holds 1.82 s and 2.98 p electrons, of which the p orbital along the axis of Vzz holds 1.08 electrons, and the two across it 0.95 each on average; Sb2's valence shell holds 1.92 s and 2.81 p electrons, of which the p orbital along the axis of Vzz holds 0.92 electrons, and the two across it 0.94 each on average; Sb3's valence shell holds 1.92 s and 2.78 p electrons, of which the p orbital along the axis of Vzz holds 0.91 electrons, and the two across it 0.93 each on average. These counts move charge from anions to cations, so they compare only between sites with like neighbours, and to about 0.03 electron. In our tests an imbalance of under 0.2 electron followed the gradient poorly. In a few test crystals an s electron was worth about −19 mm/s of shift, and a p electron +1.", "The remaining notes are on the crystal's structure and ground state.", "The ground state's bands, in r²SCAN+rVV10, touch or overlap only slightly, and that functional can close a real gap."]}, "run_times": {"this_property": ["r²SCAN+rVV10 single point with electric field gradients, 2 runs (14 atoms): 17 s (289 k-points) and 25 s (529 k-points) on 16 vCPUs (AMD EPYC).", "r²SCAN+rVV10 single point (14 atoms, 289 k-points): 26 s on 16 vCPUs (AMD EPYC).", "Together these used 18 vCPU-minutes."]}}